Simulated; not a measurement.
{"material": "amorphous Ga₀.₉Sr₀.₁O₁.₄₅ on 4H-SiC", "family": "amorphous insulators on GaN and silicon carbide", "design": {"channel": "4H-SiC", "host": "Ga", "guest": "Sr", "share": 0.1, "nitrogen": 0}, "what": "one periodic stack of amorphous Ga₀.₉Sr₀.₁O₁.₄₅ and 4H-SiC(0001), with two interfaces", "formula": "Ga42Sr5C120H24O80Si120", "method": "Quenched from the melt with the learned potential PET-MAD, and partly relaxed in r²SCAN with the channel's inner planes held. The barriers use this stack's line-up, HSE06 edges for the channel, and dielectric-dependent PBE0 edges for the vibrating glass. The channel is two mirrored halves, whose backs are capped with hydrogen and face each other across a gap.", "check_against_measurements": {"summary": "Barriers for holes were compared with 18 photoemission values from three groups, mostly of simple oxides on GaN. A change of insulator within one group's values was 0.63 eV off, against 1.03 eV for predicting no change, but among the metal oxides alone it was hardly better than predicting no change. Barriers for electrons failed the same check (1.6 eV off, no better than no change), and oxynitrides, the interface's own dipole and the other properties are unchecked.", "properties": {"barrier for holes": {"bar": "missed, with an error in a change of 0.63 eV, where 0.5 was allowed and predicting no change gives 1.03", "least_change_taken_as_resolved": "0.65 eV"}}, "failed": {"barrier for electrons": "an error in a change of 1.63 eV, against a bar of 0.50 and 1.60 for predicting no change"}}, "known_limit": "Against 12 measured cases on GaN and SiC, ten of this method's conduction edges were within about 0.8 eV, as often high as low. MgO's was about 3 eV too low, and that of an oxide of Al and Ti 1.5 eV too high. So a change in the barrier for electrons between insulators was no better than predicting none.", "caveats": ["By our own rule, a cell is partly crystallised if its cations' strongest Bragg peak is over half a perfect crystal's. Glassy ones have 0.15 to 0.4 of it, and some lie between.", "The hybrid's gaps of these glasses can miss those of real films by about 2 eV either way. Silica's is 9.9 eV against a measured 8.9 (Afanas'ev and Stesmans, 2000), and MgO's barriers on GaN are 2.3 eV for holes and 0.1 for electrons, against a measured 1.2 and 2.8 (Supardan and colleagues, 2019)."], "quench_ps": 13.8, "partly_crystallised": false, "strongest_bragg_peak_of_the_cations": 0.202, "barriers_ev": {"electrons": -1.271, "holes": 3.021}, "r2scan_gap_at_one_k_point_ev": 1.484, "largest_force_left_ev_angstrom": 0.076, "structure_from_learned_potential": {"lattice_angstrom": [[9.228, 5.328, 0.0], [-9.228, 5.328, 0.0], [0.0, 0.0, 45.261]], "sites_fractional": [["Si", 0.9956, 0.5003, 0.6056], ["Si", 0.1629, 0.8304, 0.6059], ["Si", 0.0009, 0.0004, 0.6085], ["Si", 0.1668, 0.3366, 0.608], ["Si", 0.3283, 0.6667, 0.6042], ["Si", 0.3337, 0.1689, 0.6058], ["Si", 0.4967, 0.4992, 0.6048], ["Si", 0.6634, 0.8319, 0.6055], ["Si", 0.4974, 0.9982, 0.6048], ["Si", 0.6635, 0.3335, 0.6039], ["Si", 0.8285, 0.6652, 0.6059], ["Si", 0.8274, 0.1652, 0.6071], ["C", 0.1621, 0.6646, 0.5908], ["C", 0.3306, 0.9993, 0.5919], ["C", 0.1654, 0.1682, 0.5929], ["C", 0.3311, 0.5007, 0.5916], ["C", 0.4978, 0.8324, 0.5911], ["C", 0.4982, 0.3342, 0.5908], ["C", 0.664, 0.6666, 0.5914], ["C", 0.8321, 0.0, 0.5931], ["C", 0.6635, 0.1661, 0.5912], ["C", 0.8305, 0.5002, 0.5912], ["C", 0.9967, 0.8326, 0.5925], ["C", 0.9967, 0.3322, 0.5932], ["Si", 0.1656, 0.6661, 0.5497], ["Si", 0.3326, 0.9999, 0.5502], ["Si", 0.166, 0.1668, 0.5509], ["Si", 0.3326, 0.4997, 0.55], ["Si", 0.4998, 0.8331, 0.5497], ["Si", 0.4994, 0.3334, 0.5496], ["Si", 0.6664, 0.6669, 0.5499], ["Si", 0.8336, 0.0002, 0.5508], ["Si", 0.6663, 0.1665, 0.5498], ["Si", 0.8332, 0.5004, 0.5498], ["Si", 0.9993, 0.8335, 0.5506], ["Si", 0.9995, 0.3328, 0.5508], ["C", 0.1667, 0.5, 0.536], ["C", 0.3333, 0.8333, 0.536], ["C", 0.1667, 1.0, 0.536], ["C", 0.3333, 0.3333, 0.536], ["C", 0.5, 0.6667, 0.536], ["C", 0.5, 0.1667, 0.536], ["C", 0.6667, 0.5, 0.536], ["C", 0.8333, 0.8333, 0.536], ["C", 0.6667, 1.0, 0.536], ["C", 0.8333, 0.3333, 0.536], ["C", 0.0, 0.6667, 0.536], ["C", 0.0, 0.1667, 0.536], ["Si", 0.1667, 0.5, 0.4942], ["Si", 0.3333, 0.8333, 0.4942], ["Si", 0.1667, 1.0, 0.4942], ["Si", 0.3333, 0.3333, 0.4942], ["Si", 0.5, 0.6667, 0.4942], ["Si", 0.5, 0.1667, 0.4942], ["Si", 0.6667, 0.5, 0.4942], ["Si", 0.8333, 0.8333, 0.4942], ["Si", 0.6667, 1.0, 0.4942], ["Si", 0.8333, 0.3333, 0.4942], ["Si", 0.0, 0.6667, 0.4942], ["Si", 0.0, 0.1667, 0.4942], ["C", 0.1667, 0.6667, 0.4803], ["C", 0.3333, 0.0, 0.4803], ["C", 0.1667, 0.1667, 0.4803], ["C", 0.3333, 0.5, 0.4803], ["C", 0.5, 0.8333, 0.4803], ["C", 0.5, 0.3333, 0.4803], ["C", 0.6667, 0.6667, 0.4803], ["C", 0.8333, 0.0, 0.4803], ["C", 0.6667, 0.1667, 0.4803], ["C", 0.8333, 0.5, 0.4803], ["C", 0.0, 0.8333, 0.4803], ["C", 0.0, 0.3333, 0.4803], ["Si", 0.1667, 0.6667, 0.4386], ["Si", 0.3333, 0.0, 0.4386], ["Si", 0.1667, 0.1667, 0.4386], ["Si", 0.3333, 0.5, 0.4386], ["Si", 0.5, 0.8333, 0.4386], ["Si", 0.5, 0.3333, 0.4386], ["Si", 0.6667, 0.6667, 0.4386], ["Si", 0.8333, 0.0, 0.4386], ["Si", 0.6667, 0.1667, 0.4386], ["Si", 0.8333, 0.5, 0.4386], ["Si", 0.0, 0.8333, 0.4386], ["Si", 0.0, 0.3333, 0.4386], ["C", 1.0, 0.5, 0.4248], ["C", 0.1667, 0.8333, 0.4248], ["C", 0.0, 0.0, 0.4248], ["C", 0.1667, 0.3333, 0.4248], ["C", 0.3333, 0.6667, 0.4248], ["C", 0.3333, 0.1667, 0.4248], ["C", 0.5, 0.5, 0.4248], ["C", 0.6667, 0.8333, 0.4248], ["C", 0.5, 1.0, 0.4248], ["C", 0.6667, 0.3333, 0.4248], ["C", 0.8333, 0.6667, 0.4248], ["C", 0.8333, 0.1667, 0.4248], ["Si", 1.0, 0.5, 0.3829], ["Si", 0.1667, 0.8333, 0.3829], ["Si", 0.0, 0.0, 0.3829], ["Si", 0.1667, 0.3333, 0.3829], ["Si", 0.3333, 0.6667, 0.3829], ["Si", 0.3333, 0.1667, 0.3829], ["Si", 0.5, 0.5, 0.3829], ["Si", 0.6667, 0.8333, 0.3829], ["Si", 0.5, 1.0, 0.3829], ["Si", 0.6667, 0.3333, 0.3829], ["Si", 0.8333, 0.6667, 0.3829], ["Si", 0.8333, 0.1667, 0.3829], ["C", 0.1667, 0.6667, 0.369], ["C", 0.3333, 0.0, 0.369], ["C", 0.1667, 0.1667, 0.369], ["C", 0.3333, 0.5, 0.369], ["C", 0.5, 0.8333, 0.369], ["C", 0.5, 0.3333, 0.369], ["C", 0.6667, 0.6667, 0.369], ["C", 0.8333, 0.0, 0.369], ["C", 0.6667, 0.1667, 0.369], ["C", 0.8333, 0.5, 0.369], ["C", 0.0, 0.8333, 0.369], ["C", 0.0, 0.3333, 0.369], ["H", 0.1667, 0.6667, 0.3454], ["H", 0.3333, 0.0, 0.3454], ["H", 0.1667, 0.1667, 0.3454], ["H", 0.3333, 0.5, 0.3454], ["H", 0.5, 0.8333, 0.3454], ["H", 0.5, 0.3333, 0.3454], ["H", 0.6667, 0.6667, 0.3454], ["H", 0.8333, 0.0, 0.3454], ["H", 0.6667, 0.1667, 0.3454], ["H", 0.8333, 0.5, 0.3454], ["H", 0.0, 0.8333, 0.3454], ["H", 0.0, 0.3333, 0.3454], ["Si", 0.0021, 0.5022, 0.9996], ["Si", 0.1662, 0.834, 0.9993], ["Si", 0.003, 0.0047, 0.9999], ["Si", 0.1673, 0.3352, 0.0013], ["Si", 0.3345, 0.6699, 0.0003], ["Si", 0.3383, 0.1692, 0.9991], ["Si", 0.5043, 0.5036, 0.0003], ["Si", 0.6723, 0.8394, 0.9983], ["Si", 0.502, 0.0052, 0.9995], ["Si", 0.671, 0.3379, 0.9996], ["Si", 0.8339, 0.6707, 1.0], ["Si", 0.835, 0.1681, 0.9998], ["C", 0.1674, 0.6684, 0.0135], ["C", 0.3335, 0.0008, 0.0136], ["C", 0.1711, 0.1694, 0.0135], ["C", 0.3354, 0.5032, 0.0143], ["C", 0.5029, 0.8369, 0.0126], ["C", 0.5031, 0.3358, 0.0137], ["C", 0.6681, 0.6716, 0.0138], ["C", 0.8358, 0.0033, 0.0138], ["C", 0.6696, 0.1697, 0.0137], ["C", 0.8366, 0.5037, 0.0134], ["C", 0.0019, 0.8369, 0.0137], ["C", 0.9996, 0.3349, 0.0138], ["Si", 0.1666, 0.667, 0.0555], ["Si", 0.3332, 0.0001, 0.0553], ["Si", 0.1677, 0.1669, 0.0554], ["Si", 0.3339, 0.5007, 0.0557], ["Si", 0.5008, 0.834, 0.055], ["Si", 0.5004, 0.3335, 0.0554], ["Si", 0.6669, 0.6678, 0.0554], ["Si", 0.8334, 0.0003, 0.0554], ["Si", 0.6672, 0.1671, 0.0554], ["Si", 0.8338, 0.5005, 0.0553], ["Si", 0.0004, 0.8341, 0.0553], ["Si", 0.9994, 0.3335, 0.0556], ["C", 0.1667, 0.5, 0.0694], ["C", 0.3333, 0.8333, 0.0694], ["C", 0.1667, 1.0, 0.0694], ["C", 0.3333, 0.3333, 0.0694], ["C", 0.5, 0.6667, 0.0694], ["C", 0.5, 0.1667, 0.0694], ["C", 0.6667, 0.5, 0.0694], ["C", 0.8333, 0.8333, 0.0694], ["C", 0.6667, 1.0, 0.0694], ["C", 0.8333, 0.3333, 0.0694], ["C", 0.0, 0.6667, 0.0694], ["C", 0.0, 0.1667, 0.0694], ["Si", 0.1667, 0.5, 0.1113], ["Si", 0.3333, 0.8333, 0.1113], ["Si", 0.1667, 1.0, 0.1113], ["Si", 0.3333, 0.3333, 0.1113], ["Si", 0.5, 0.6667, 0.1113], ["Si", 0.5, 0.1667, 0.1113], ["Si", 0.6667, 0.5, 0.1113], ["Si", 0.8333, 0.8333, 0.1113], ["Si", 0.6667, 1.0, 0.1113], ["Si", 0.8333, 0.3333, 0.1113], ["Si", 0.0, 0.6667, 0.1113], ["Si", 0.0, 0.1667, 0.1113], ["C", 0.1667, 0.6667, 0.1252], ["C", 0.3333, 0.0, 0.1252], ["C", 0.1667, 0.1667, 0.1252], ["C", 0.3333, 0.5, 0.1252], ["C", 0.5, 0.8333, 0.1252], ["C", 0.5, 0.3333, 0.1252], ["C", 0.6667, 0.6667, 0.1252], ["C", 0.8333, 0.0, 0.1252], ["C", 0.6667, 0.1667, 0.1252], ["C", 0.8333, 0.5, 0.1252], ["C", 0.0, 0.8333, 0.1252], ["C", 0.0, 0.3333, 0.1252], ["Si", 0.1667, 0.6667, 0.1669], ["Si", 0.3333, 0.0, 0.1669], ["Si", 0.1667, 0.1667, 0.1669], ["Si", 0.3333, 0.5, 0.1669], ["Si", 0.5, 0.8333, 0.1669], ["Si", 0.5, 0.3333, 0.1669], ["Si", 0.6667, 0.6667, 0.1669], ["Si", 0.8333, 0.0, 0.1669], ["Si", 0.6667, 0.1667, 0.1669], ["Si", 0.8333, 0.5, 0.1669], ["Si", 0.0, 0.8333, 0.1669], ["Si", 0.0, 0.3333, 0.1669], ["C", 1.0, 0.5, 0.1807], ["C", 0.1667, 0.8333, 0.1807], ["C", 0.0, 0.0, 0.1807], ["C", 0.1667, 0.3333, 0.1807], ["C", 0.3333, 0.6667, 0.1807], ["C", 0.3333, 0.1667, 0.1807], ["C", 0.5, 0.5, 0.1807], ["C", 0.6667, 0.8333, 0.1807], ["C", 0.5, 1.0, 0.1807], ["C", 0.6667, 0.3333, 0.1807], ["C", 0.8333, 0.6667, 0.1807], ["C", 0.8333, 0.1667, 0.1807], ["Si", 1.0, 0.5, 0.2225], ["Si", 0.1667, 0.8333, 0.2225], ["Si", 0.0, 0.0, 0.2225], ["Si", 0.1667, 0.3333, 0.2225], ["Si", 0.3333, 0.6667, 0.2225], ["Si", 0.3333, 0.1667, 0.2225], ["Si", 0.5, 0.5, 0.2225], ["Si", 0.6667, 0.8333, 0.2225], ["Si", 0.5, 1.0, 0.2225], ["Si", 0.6667, 0.3333, 0.2225], ["Si", 0.8333, 0.6667, 0.2225], ["Si", 0.8333, 0.1667, 0.2225], ["C", 0.1667, 0.6667, 0.2365], ["C", 0.3333, 0.0, 0.2365], ["C", 0.1667, 0.1667, 0.2365], ["C", 0.3333, 0.5, 0.2365], ["C", 0.5, 0.8333, 0.2365], ["C", 0.5, 0.3333, 0.2365], ["C", 0.6667, 0.6667, 0.2365], ["C", 0.8333, 0.0, 0.2365], ["C", 0.6667, 0.1667, 0.2365], ["C", 0.8333, 0.5, 0.2365], ["C", 0.0, 0.8333, 0.2365], ["C", 0.0, 0.3333, 0.2365], ["H", 0.1667, 0.6667, 0.2601], ["H", 0.3333, 0.0, 0.2601], ["H", 0.1667, 0.1667, 0.2601], ["H", 0.3333, 0.5, 0.2601], ["H", 0.5, 0.8333, 0.2601], ["H", 0.5, 0.3333, 0.2601], ["H", 0.6667, 0.6667, 0.2601], ["H", 0.8333, 0.0, 0.2601], ["H", 0.6667, 0.1667, 0.2601], ["H", 0.8333, 0.5, 0.2601], ["H", 0.0, 0.8333, 0.2601], ["H", 0.0, 0.3333, 0.2601], ["O", 0.6308, 0.5133, 0.8006], ["O", 0.8672, 0.3029, 0.75], ["O", 0.3499, 0.1662, 0.9627], ["O", 0.7919, 0.3275, 0.6893], ["O", 0.9505, 0.6536, 0.9142], ["O", 0.3445, 0.4996, 0.9106], ["Ga", 0.6083, 0.621, 0.8321], ["Sr", 0.1719, 0.019, 0.925], ["O", 0.6879, 0.861, 0.9619], ["Ga", 0.7617, 0.4646, 0.8281], ["Ga", 0.1378, 0.3086, 0.7696], ["O", 0.4158, 0.5669, 0.8082], ["Ga", 0.9559, 0.4697, 0.7749], ["O", 0.1012, 0.6441, 0.7486], ["O", 0.9898, 0.6563, 0.6886], ["O", 0.1756, 0.5313, 0.6914], ["Ga", 0.73, 0.1563, 0.8901], ["O", 0.9072, 0.8967, 0.9133], ["O", 0.3087, 0.8257, 0.6899], ["O", 0.0045, 0.0152, 0.9639], ["Ga", 0.4126, 0.1979, 0.7569], ["O", 0.4241, 0.7898, 0.7394], ["O", 0.9313, 0.6051, 0.799], ["Ga", 0.3046, 0.4184, 0.8345], ["O", 0.5994, 0.9502, 0.6937], ["O", 0.3419, 0.3345, 0.6928], ["O", 0.6621, 0.6638, 0.9036], ["O", 0.6268, 0.0889, 0.8545], ["O", 0.4976, 0.5063, 0.9641], ["Ga", 0.5897, 0.7907, 0.7209], ["O", 0.1586, 0.8253, 0.9631], ["Sr", 0.3058, 0.8514, 0.783], ["O", 0.0788, 0.7232, 0.8586], ["O", 0.3496, 0.178, 0.6414], ["O", 0.1085, 0.5369, 0.9078], ["Ga", 0.6415, 0.655, 0.6642], ["O", 0.599, 0.1075, 0.7421], ["Ga", 0.4732, 0.3128, 0.67], ["O", 0.4635, 0.3024, 0.9078], ["O", 0.0727, 0.4085, 0.796], ["O", 0.6502, 0.8183, 0.6423], ["Ga", 0.8013, 0.8801, 0.8782], ["O", 0.377, 0.8299, 0.8379], ["Ga", 0.6523, 0.1694, 0.6632], ["Ga", 0.6483, 0.5455, 0.7221], ["O", 0.1762, 0.3551, 0.6433], ["O", 0.5449, 0.1122, 0.908], ["O", 0.7778, 0.327, 0.8027], ["Ga", 0.5746, 0.914, 0.8352], ["O", 0.3182, 0.3008, 0.77], ["Ga", 0.2943, 0.4613, 0.6749], ["O", 0.6643, 0.3325, 0.6406], ["Ga", 0.8304, 0.5011, 0.6666], ["O", 0.2094, 0.2171, 0.8277], ["Ga", 0.8548, 0.0084, 0.9404], ["Ga", 0.2483, 0.6281, 0.7264], ["O", 0.8456, 0.1681, 0.9624], ["Ga", 0.9198, 0.9404, 0.7572], ["Ga", 0.2846, 0.0932, 0.8245], ["Ga", 0.5225, 0.1916, 0.9439], ["O", 0.4318, 0.1318, 0.7972], ["O", 0.0293, 0.2416, 0.9147], ["Ga", 0.9829, 0.7849, 0.8325], ["O", 0.316, 0.0505, 0.8633], ["Ga", 0.3322, 0.4946, 0.951], ["O", 0.0067, 0.9998, 0.6441], ["Ga", 0.8167, 0.7016, 0.9271], ["O", 0.5054, 0.0193, 0.9636], ["Ga", 0.1211, 0.6827, 0.9352], ["Ga", 0.949, 0.3359, 0.9376], ["Ga", 0.4232, 0.5065, 0.7701], ["Ga", 0.9699, 0.5519, 0.8837], ["Ga", 0.0016, 0.7214, 0.7262], ["O", 0.8269, 0.6704, 0.965], ["O", 0.6215, 0.0139, 0.7983], ["O", 0.5801, 0.3522, 0.7403], ["Ga", 0.2694, 0.8484, 0.868], ["O", 0.804, 0.6462, 0.6421], ["O", 0.6505, 0.8041, 0.8487], ["O", 0.4679, 0.4825, 0.8577], ["O", 0.8215, 0.5934, 0.7424], ["Sr", 0.8536, 0.016, 0.6799], ["O", 0.3195, 0.6768, 0.6404], ["Ga", 0.739, 0.0966, 0.7638], ["O", 0.8916, 0.433, 0.8524], ["O", 0.5095, 0.9937, 0.641], ["Sr", 0.4947, 0.8508, 0.9271], ["O", 0.3211, 0.0201, 0.7386], ["O", 0.7441, 0.9975, 0.9027], ["O", 0.3298, 0.6625, 0.9632], ["O", 0.501, 0.1558, 0.6881], ["O", 0.1668, 0.3449, 0.9653], ["O", 0.83, 0.3335, 0.9071], ["O", 0.4963, 0.4949, 0.6412], ["O", 0.6492, 0.4831, 0.6845], ["Ga", 0.5043, 0.4853, 0.8978], ["Sr", 0.2002, 0.0023, 0.6796], ["Ga", 0.4489, 0.9803, 0.7154], ["O", 0.7281, 0.7514, 0.7004], ["Ga", 0.4933, 0.2012, 0.878], ["O", 0.5838, 0.3036, 0.8446], ["O", 0.1393, 0.9221, 0.8098], ["O", 0.6728, 0.3363, 0.9637], ["O", 0.0179, 0.903, 0.7286], ["O", 0.1573, 0.4224, 0.8546], ["Ga", 0.9746, 0.3443, 0.832], ["Ga", 0.7076, 0.2915, 0.7257], ["Ga", 0.6087, 0.1754, 0.8171], ["O", 0.9893, 0.5157, 0.6419], ["O", 0.8057, 0.1581, 0.6432], ["O", 0.2528, 0.4821, 0.7499], ["O", 0.7689, 0.9645, 0.742], ["O", 0.2676, 0.8345, 0.9088], ["O", 0.4657, 0.6527, 0.6853], ["O", 0.9578, 0.9363, 0.8508], ["Ga", 0.7924, 0.6403, 0.78], ["O", 0.0105, 0.5019, 0.9625], ["O", 0.7915, 0.6405, 0.846], ["Ga", 0.1573, 0.4014, 0.8947], ["O", 0.003, 0.118, 0.7796], ["Ga", 0.4668, 0.8199, 0.6651], ["Ga", 0.1504, 0.6669, 0.6659], ["Ga", 0.0028, 0.0806, 0.8227], ["O", 0.1626, 0.8214, 0.6414], ["O", 0.5739, 0.6295, 0.7472], ["O", 0.8959, 0.1528, 0.838], ["O", 0.8518, 0.8259, 0.7901]]}, "structure_after_r2scan": {"lattice_angstrom": [[9.228, 5.328, 0.0], [-9.228, 5.328, 0.0], [0.0, 0.0, 45.261]], "sites_fractional": [["Si", 0.9962, 0.498, 0.6052], ["Si", 0.1631, 0.8278, 0.6056], ["Si", 0.0014, 0.9981, 0.6081], ["Si", 0.1671, 0.3341, 0.6075], ["Si", 0.3286, 0.6644, 0.6039], ["Si", 0.3339, 0.166, 0.6057], ["Si", 0.4965, 0.4967, 0.6046], ["Si", 0.6635, 0.8295, 0.6054], ["Si", 0.4977, 0.9959, 0.6047], ["Si", 0.6638, 0.3313, 0.6036], ["Si", 0.8289, 0.6631, 0.6058], ["Si", 0.8283, 0.1632, 0.6067], ["C", 0.1625, 0.6625, 0.5908], ["C", 0.3308, 0.9969, 0.5921], ["C", 0.166, 0.166, 0.5929], ["C", 0.3315, 0.4989, 0.5915], ["C", 0.498, 0.8304, 0.5912], ["C", 0.4983, 0.332, 0.591], ["C", 0.6642, 0.6646, 0.5916], ["C", 0.8323, 0.9978, 0.5933], ["C", 0.6638, 0.1641, 0.5913], ["C", 0.8308, 0.4983, 0.5913], ["C", 0.997, 0.8304, 0.5926], ["C", 0.9971, 0.3302, 0.5931], ["Si", 0.1656, 0.6657, 0.5496], ["Si", 0.3326, 0.9994, 0.5501], ["Si", 0.1663, 0.1665, 0.5508], ["Si", 0.3328, 0.4995, 0.5499], ["Si", 0.4998, 0.8328, 0.5496], ["Si", 0.4994, 0.333, 0.5495], ["Si", 0.6664, 0.6665, 0.5499], ["Si", 0.8336, 0.9998, 0.5507], ["Si", 0.6662, 0.1661, 0.5497], ["Si", 0.8332, 0.5, 0.5497], ["Si", 0.9993, 0.8329, 0.5505], ["Si", 0.9995, 0.3324, 0.5506], ["C", 0.1667, 0.5, 0.536], ["C", 0.3333, 0.8333, 0.536], ["C", 0.1667, 1.0, 0.536], ["C", 0.3333, 0.3333, 0.536], ["C", 0.5, 0.6667, 0.536], ["C", 0.5, 0.1667, 0.536], ["C", 0.6667, 0.5, 0.536], ["C", 0.8333, 0.8333, 0.536], ["C", 0.6667, 1.0, 0.536], ["C", 0.8333, 0.3333, 0.536], ["C", 0.0, 0.6667, 0.536], ["C", 0.0, 0.1667, 0.536], ["Si", 0.1667, 0.5, 0.4942], ["Si", 0.3333, 0.8333, 0.4942], ["Si", 0.1667, 1.0, 0.4942], ["Si", 0.3333, 0.3333, 0.4942], ["Si", 0.5, 0.6667, 0.4942], ["Si", 0.5, 0.1667, 0.4942], ["Si", 0.6667, 0.5, 0.4942], ["Si", 0.8333, 0.8333, 0.4942], ["Si", 0.6667, 1.0, 0.4942], ["Si", 0.8333, 0.3333, 0.4942], ["Si", 0.0, 0.6667, 0.4942], ["Si", 0.0, 0.1667, 0.4942], ["C", 0.1667, 0.6667, 0.4803], ["C", 0.3333, 0.0, 0.4803], ["C", 0.1667, 0.1667, 0.4803], ["C", 0.3333, 0.5, 0.4803], ["C", 0.5, 0.8333, 0.4803], ["C", 0.5, 0.3333, 0.4803], ["C", 0.6667, 0.6667, 0.4803], ["C", 0.8333, 0.0, 0.4803], ["C", 0.6667, 0.1667, 0.4803], ["C", 0.8333, 0.5, 0.4803], ["C", 0.0, 0.8333, 0.4803], ["C", 0.0, 0.3333, 0.4803], ["Si", 0.1667, 0.6667, 0.4386], ["Si", 0.3333, 0.0, 0.4386], ["Si", 0.1667, 0.1667, 0.4386], ["Si", 0.3333, 0.5, 0.4386], ["Si", 0.5, 0.8333, 0.4386], ["Si", 0.5, 0.3333, 0.4386], ["Si", 0.6667, 0.6667, 0.4386], ["Si", 0.8333, 0.0, 0.4386], ["Si", 0.6667, 0.1667, 0.4386], ["Si", 0.8333, 0.5, 0.4386], ["Si", 0.0, 0.8333, 0.4386], ["Si", 0.0, 0.3333, 0.4386], ["C", 1.0, 0.5, 0.4248], ["C", 0.1667, 0.8333, 0.4248], ["C", 0.0, 0.0, 0.4248], ["C", 0.1667, 0.3333, 0.4248], ["C", 0.3333, 0.6667, 0.4248], ["C", 0.3333, 0.1667, 0.4248], ["C", 0.5, 0.5, 0.4248], ["C", 0.6667, 0.8333, 0.4248], ["C", 0.5, 1.0, 0.4248], ["C", 0.6667, 0.3333, 0.4248], ["C", 0.8333, 0.6667, 0.4248], ["C", 0.8333, 0.1667, 0.4248], ["Si", 1.0, 0.5, 0.3829], ["Si", 0.1667, 0.8333, 0.3829], ["Si", 0.0, 0.0, 0.3829], ["Si", 0.1667, 0.3333, 0.3829], ["Si", 0.3333, 0.6667, 0.3829], ["Si", 0.3333, 0.1667, 0.3829], ["Si", 0.5, 0.5, 0.3829], ["Si", 0.6667, 0.8333, 0.3829], ["Si", 0.5, 1.0, 0.3829], ["Si", 0.6667, 0.3333, 0.3829], ["Si", 0.8333, 0.6667, 0.3829], ["Si", 0.8333, 0.1667, 0.3829], ["C", 0.1667, 0.6667, 0.369], ["C", 0.3333, 0.0, 0.369], ["C", 0.1667, 0.1667, 0.369], ["C", 0.3333, 0.5, 0.369], ["C", 0.5, 0.8333, 0.369], ["C", 0.5, 0.3333, 0.369], ["C", 0.6667, 0.6667, 0.369], ["C", 0.8333, 0.0, 0.369], ["C", 0.6667, 0.1667, 0.369], ["C", 0.8333, 0.5, 0.369], ["C", 0.0, 0.8333, 0.369], ["C", 0.0, 0.3333, 0.369], ["H", 0.1667, 0.6667, 0.3454], ["H", 0.3333, 0.0, 0.3454], ["H", 0.1667, 0.1667, 0.3454], ["H", 0.3333, 0.5, 0.3454], ["H", 0.5, 0.8333, 0.3454], ["H", 0.5, 0.3333, 0.3454], ["H", 0.6667, 0.6667, 0.3454], ["H", 0.8333, 0.0, 0.3454], ["H", 0.6667, 0.1667, 0.3454], ["H", 0.8333, 0.5, 0.3454], ["H", 0.0, 0.8333, 0.3454], ["H", 0.0, 0.3333, 0.3454], ["Si", 0.0019, 0.5008, 0.9998], ["Si", 0.1662, 0.8329, 0.9995], ["Si", 0.0034, 0.003, 0.0003], ["Si", 0.1664, 0.3345, 0.0011], ["Si", 0.3342, 0.669, 0.0003], ["Si", 0.3387, 0.1687, 0.9992], ["Si", 0.5046, 0.5023, 0.0004], ["Si", 0.6719, 0.8374, 0.9988], ["Si", 0.5017, 0.0047, 0.9998], ["Si", 0.6715, 0.3373, 0.9996], ["Si", 0.8341, 0.6691, 0.0005], ["Si", 0.835, 0.166, 0.9998], ["C", 0.1677, 0.6674, 0.0135], ["C", 0.3333, 0.0002, 0.0136], ["C", 0.1712, 0.1694, 0.0133], ["C", 0.3353, 0.5022, 0.014], ["C", 0.5025, 0.836, 0.0124], ["C", 0.5036, 0.3353, 0.0137], ["C", 0.668, 0.6699, 0.0139], ["C", 0.8359, 0.0018, 0.0139], ["C", 0.6701, 0.1689, 0.0135], ["C", 0.837, 0.5027, 0.0135], ["C", 0.0021, 0.8357, 0.0138], ["C", 0.9993, 0.3334, 0.0138], ["Si", 0.1666, 0.6668, 0.0555], ["Si", 0.3329, 0.9999, 0.0553], ["Si", 0.1679, 0.167, 0.0554], ["Si", 0.3338, 0.5004, 0.0557], ["Si", 0.5005, 0.8337, 0.0551], ["Si", 0.5005, 0.3334, 0.0554], ["Si", 0.6668, 0.6675, 0.0555], ["Si", 0.8334, 0.0, 0.0555], ["Si", 0.6674, 0.167, 0.0554], ["Si", 0.8338, 0.5002, 0.0554], ["Si", 0.0005, 0.8339, 0.0555], ["Si", 0.9992, 0.333, 0.0557], ["C", 0.1667, 0.5, 0.0694], ["C", 0.3333, 0.8333, 0.0694], ["C", 0.1667, 1.0, 0.0694], ["C", 0.3333, 0.3333, 0.0694], ["C", 0.5, 0.6667, 0.0694], ["C", 0.5, 0.1667, 0.0694], ["C", 0.6667, 0.5, 0.0694], ["C", 0.8333, 0.8333, 0.0694], ["C", 0.6667, 1.0, 0.0694], ["C", 0.8333, 0.3333, 0.0694], ["C", 0.0, 0.6667, 0.0694], ["C", 0.0, 0.1667, 0.0694], ["Si", 0.1667, 0.5, 0.1113], ["Si", 0.3333, 0.8333, 0.1113], ["Si", 0.1667, 1.0, 0.1113], ["Si", 0.3333, 0.3333, 0.1113], ["Si", 0.5, 0.6667, 0.1113], ["Si", 0.5, 0.1667, 0.1113], ["Si", 0.6667, 0.5, 0.1113], ["Si", 0.8333, 0.8333, 0.1113], ["Si", 0.6667, 1.0, 0.1113], ["Si", 0.8333, 0.3333, 0.1113], ["Si", 0.0, 0.6667, 0.1113], ["Si", 0.0, 0.1667, 0.1113], ["C", 0.1667, 0.6667, 0.1252], ["C", 0.3333, 0.0, 0.1252], ["C", 0.1667, 0.1667, 0.1252], ["C", 0.3333, 0.5, 0.1252], ["C", 0.5, 0.8333, 0.1252], ["C", 0.5, 0.3333, 0.1252], ["C", 0.6667, 0.6667, 0.1252], ["C", 0.8333, 0.0, 0.1252], ["C", 0.6667, 0.1667, 0.1252], ["C", 0.8333, 0.5, 0.1252], ["C", 0.0, 0.8333, 0.1252], ["C", 0.0, 0.3333, 0.1252], ["Si", 0.1667, 0.6667, 0.1669], ["Si", 0.3333, 0.0, 0.1669], ["Si", 0.1667, 0.1667, 0.1669], ["Si", 0.3333, 0.5, 0.1669], ["Si", 0.5, 0.8333, 0.1669], ["Si", 0.5, 0.3333, 0.1669], ["Si", 0.6667, 0.6667, 0.1669], ["Si", 0.8333, 0.0, 0.1669], ["Si", 0.6667, 0.1667, 0.1669], ["Si", 0.8333, 0.5, 0.1669], ["Si", 0.0, 0.8333, 0.1669], ["Si", 0.0, 0.3333, 0.1669], ["C", 1.0, 0.5, 0.1807], ["C", 0.1667, 0.8333, 0.1807], ["C", 0.0, 0.0, 0.1807], ["C", 0.1667, 0.3333, 0.1807], ["C", 0.3333, 0.6667, 0.1807], ["C", 0.3333, 0.1667, 0.1807], ["C", 0.5, 0.5, 0.1807], ["C", 0.6667, 0.8333, 0.1807], ["C", 0.5, 1.0, 0.1807], ["C", 0.6667, 0.3333, 0.1807], ["C", 0.8333, 0.6667, 0.1807], ["C", 0.8333, 0.1667, 0.1807], ["Si", 1.0, 0.5, 0.2225], ["Si", 0.1667, 0.8333, 0.2225], ["Si", 0.0, 0.0, 0.2225], ["Si", 0.1667, 0.3333, 0.2225], ["Si", 0.3333, 0.6667, 0.2225], ["Si", 0.3333, 0.1667, 0.2225], ["Si", 0.5, 0.5, 0.2225], ["Si", 0.6667, 0.8333, 0.2225], ["Si", 0.5, 1.0, 0.2225], ["Si", 0.6667, 0.3333, 0.2225], ["Si", 0.8333, 0.6667, 0.2225], ["Si", 0.8333, 0.1667, 0.2225], ["C", 0.1667, 0.6667, 0.2365], ["C", 0.3333, 0.0, 0.2365], ["C", 0.1667, 0.1667, 0.2365], ["C", 0.3333, 0.5, 0.2365], ["C", 0.5, 0.8333, 0.2365], ["C", 0.5, 0.3333, 0.2365], ["C", 0.6667, 0.6667, 0.2365], ["C", 0.8333, 0.0, 0.2365], ["C", 0.6667, 0.1667, 0.2365], ["C", 0.8333, 0.5, 0.2365], ["C", 0.0, 0.8333, 0.2365], ["C", 0.0, 0.3333, 0.2365], ["H", 0.1667, 0.6667, 0.2601], ["H", 0.3333, 0.0, 0.2601], ["H", 0.1667, 0.1667, 0.2601], ["H", 0.3333, 0.5, 0.2601], ["H", 0.5, 0.8333, 0.2601], ["H", 0.5, 0.3333, 0.2601], ["H", 0.6667, 0.6667, 0.2601], ["H", 0.8333, 0.0, 0.2601], ["H", 0.6667, 0.1667, 0.2601], ["H", 0.8333, 0.5, 0.2601], ["H", 0.0, 0.8333, 0.2601], ["H", 0.0, 0.3333, 0.2601], ["O", 0.633, 0.4964, 0.8007], ["O", 0.8604, 0.2862, 0.75], ["O", 0.3508, 0.1664, 0.9627], ["O", 0.7949, 0.3227, 0.6892], ["O", 0.955, 0.6406, 0.9152], ["O", 0.3521, 0.4939, 0.9104], ["Ga", 0.6113, 0.6068, 0.8316], ["Sr", 0.173, 0.0155, 0.9259], ["O", 0.6857, 0.8557, 0.9623], ["Ga", 0.7666, 0.4503, 0.828], ["Ga", 0.1408, 0.2906, 0.771], ["O", 0.4185, 0.5523, 0.8078], ["Ga", 0.9577, 0.4522, 0.774], ["O", 0.1011, 0.6265, 0.7487], ["O", 0.9928, 0.65, 0.6887], ["O", 0.1784, 0.523, 0.6911], ["Ga", 0.7399, 0.148, 0.8903], ["O", 0.9091, 0.8851, 0.9142], ["O", 0.3114, 0.8211, 0.6892], ["O", 0.0064, 0.0128, 0.9642], ["Ga", 0.4155, 0.1832, 0.7577], ["O", 0.4206, 0.771, 0.7397], ["O", 0.9302, 0.5827, 0.7983], ["Ga", 0.308, 0.4067, 0.8346], ["O", 0.5995, 0.9387, 0.6947], ["O", 0.3413, 0.3271, 0.6924], ["O", 0.6727, 0.6528, 0.9024], ["O", 0.629, 0.0724, 0.8554], ["O", 0.498, 0.5049, 0.9641], ["Ga", 0.5883, 0.7784, 0.7205], ["O", 0.1596, 0.8226, 0.9631], ["Sr", 0.3048, 0.8354, 0.7832], ["O", 0.079, 0.7113, 0.8596], ["O", 0.3512, 0.1713, 0.6416], ["O", 0.1188, 0.5296, 0.9088], ["Ga", 0.644, 0.65, 0.6639], ["O", 0.5951, 0.0935, 0.7425], ["Ga", 0.4739, 0.3067, 0.6697], ["O", 0.4712, 0.2954, 0.9082], ["O", 0.0732, 0.3916, 0.7957], ["O", 0.6496, 0.8142, 0.6425], ["Ga", 0.7969, 0.8603, 0.8797], ["O", 0.3769, 0.8183, 0.8387], ["Ga", 0.6554, 0.168, 0.6622], ["Ga", 0.6505, 0.5362, 0.722], ["O", 0.177, 0.3504, 0.6429], ["O", 0.5578, 0.1116, 0.9087], ["O", 0.782, 0.3065, 0.8042], ["Ga", 0.5738, 0.8977, 0.8359], ["O", 0.3205, 0.2851, 0.7711], ["Ga", 0.2991, 0.4564, 0.6735], ["O", 0.665, 0.3295, 0.6406], ["Ga", 0.8325, 0.4967, 0.6662], ["O", 0.2109, 0.204, 0.829], ["Ga", 0.8531, 0.9963, 0.9413], ["Ga", 0.2473, 0.6086, 0.7268], ["O", 0.8486, 0.163, 0.9622], ["Ga", 0.9179, 0.9251, 0.7587], ["Ga", 0.2864, 0.0805, 0.8251], ["Ga", 0.5252, 0.192, 0.9442], ["O", 0.4334, 0.1167, 0.7982], ["O", 0.0429, 0.2324, 0.9141], ["Ga", 0.9833, 0.7741, 0.8342], ["O", 0.3205, 0.0407, 0.864], ["Ga", 0.3346, 0.4945, 0.9508], ["O", 0.0074, 0.996, 0.6439], ["Ga", 0.8237, 0.6913, 0.9275], ["O", 0.5048, 0.0195, 0.9638], ["Ga", 0.1274, 0.6759, 0.9366], ["Ga", 0.9688, 0.33, 0.9387], ["Ga", 0.4238, 0.4904, 0.7697], ["Ga", 0.9733, 0.5355, 0.8854], ["Ga", 0.0034, 0.7084, 0.7265], ["O", 0.8276, 0.6682, 0.9654], ["O", 0.6203, 0.9974, 0.7989], ["O", 0.5792, 0.3403, 0.7408], ["Ga", 0.2692, 0.8369, 0.8687], ["O", 0.8048, 0.6426, 0.6423], ["O", 0.6496, 0.7874, 0.8489], ["O", 0.4716, 0.4692, 0.8576], ["O", 0.822, 0.5796, 0.742], ["Sr", 0.8553, 0.0127, 0.6789], ["O", 0.3209, 0.6724, 0.6405], ["Ga", 0.7348, 0.0827, 0.764], ["O", 0.898, 0.425, 0.8527], ["O", 0.5121, 0.9909, 0.6412], ["Sr", 0.4976, 0.8541, 0.9283], ["O", 0.3211, 0.0062, 0.7394], ["O", 0.7463, 0.9854, 0.9033], ["O", 0.3286, 0.6607, 0.9628], ["O", 0.5084, 0.152, 0.6891], ["O", 0.1642, 0.3479, 0.9647], ["O", 0.8481, 0.3252, 0.9071], ["O", 0.4956, 0.4909, 0.6413], ["O", 0.6494, 0.4753, 0.6845], ["Ga", 0.5094, 0.4772, 0.8978], ["Sr", 0.1948, 0.9911, 0.6782], ["Ga", 0.4474, 0.9693, 0.715], ["O", 0.73, 0.7437, 0.7006], ["Ga", 0.4982, 0.1901, 0.8786], ["O", 0.5904, 0.2908, 0.8453], ["O", 0.1393, 0.9085, 0.8112], ["O", 0.675, 0.3369, 0.9636], ["O", 0.0192, 0.8882, 0.7309], ["O", 0.1621, 0.4152, 0.8541], ["Ga", 0.9757, 0.333, 0.832], ["Ga", 0.6999, 0.2754, 0.7245], ["Ga", 0.6099, 0.1585, 0.8183], ["O", 0.9905, 0.5115, 0.6418], ["O", 0.8076, 0.155, 0.643], ["O", 0.2508, 0.4607, 0.7497], ["O", 0.7689, 0.9515, 0.7435], ["O", 0.27, 0.8272, 0.9093], ["O", 0.4681, 0.6457, 0.6851], ["O", 0.954, 0.9213, 0.852], ["Ga", 0.7943, 0.6225, 0.7799], ["O", 0.0128, 0.4981, 0.9627], ["O", 0.7934, 0.6256, 0.8455], ["Ga", 0.1655, 0.3948, 0.8941], ["O", 0.0064, 0.1015, 0.7815], ["Ga", 0.4713, 0.8155, 0.6644], ["Ga", 0.1534, 0.6606, 0.6654], ["Ga", 0.0045, 0.0692, 0.8247], ["O", 0.1627, 0.8153, 0.6413], ["O", 0.5736, 0.6163, 0.7471], ["O", 0.9016, 0.1443, 0.8403], ["O", 0.8497, 0.8057, 0.791]]}, "definitions": "The barrier for holes is the channel's valence edge less the insulator's, and that for electrons is the insulator's conduction edge less the channel's. By our own rule, the glass's valence edge passes over one filled level for every 20 anions, which in oxides usually puts it 0.2 to 0.7 eV under the highest, and with nitrogen can put it further. Its conduction edge passes over up to as many empty levels that are spread over fewer than ten atoms.", "run_times": ["r²SCAN and HSE06 on the channel's crystal (8 atoms): 8 s on 16 vCPUs (Intel Xeon).", "melt, quench and vibrations of the glass with PET-MAD, 6 runs (120 atoms): 3,302 to 3,759 s each on 4 vCPUs (AMD EPYC).", "r²SCAN relaxation of the glass in the DFT code, 6 runs (120 atoms): 122 to 417 s each on 16 vCPUs (AMD EPYC, Intel Xeon).", "levels of the glass in the DFT code, once with HSE06 and twice with dielectric-dependent PBE0, 6 runs (120 atoms): 398 to 7,417 s each on 16 vCPUs (AMD EPYC, Intel Xeon).", "melt and quench of the insulator on the channel with PET-MAD, 10 runs (295 atoms): 1,034 to 2,156 s each on 16 vCPUs (AMD EPYC, Intel Xeon).", "r²SCAN relaxation of the stack in the DFT code, 10 runs (391 atoms): 227 to 566 s each on 16 vCPUs (AMD EPYC, Intel Xeon)."]}